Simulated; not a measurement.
{"formula": "AcCdSi", "space_group": "Imma", "property": "optical response and colour of a metal", "method": {"name": "r²SCAN", "program": "dft", "known_error": "In our tests on 21 metals, its reflectance near 633 nm missed the measured one by 4 percentage points in the median, but by 19 to 28 in copper, TiN and AuAl₂, and in an earlier test by 38 in VN."}, "notes": ["The spectrum is that of independent particles, without local fields or spin–orbit coupling. The free electrons' damping isn't calculated, but taken as 0.1 eV. The transitions between bands are smeared by 0.1 eV, and their lifetimes, which would smooth peaks and dips, are left out.", "A reflectance is a flat surface's at normal incidence, and the colour is that of its mirror reflection in daylight. They and ε are means over polarisations. The film is free-standing and has that mean ε, and the sunlight is AM1.5G. The sphere is far smaller than the wavelength, and a value for a range is a mean over photon energy. The dip is the lowest clear local minimum from 390 to 750 nm, and its place is only rough.", "The lowest plasmon is taken as the first energy at which ε₁ rises through zero with an ε₂ under 2, or under 5 if that zero is sharp. The strongest peak of energy loss can lie far higher. Over 8 eV ε₁ often grazes zero, so the plasmon can be many eV wide, and another zero could have counted. Its energy hasn't been tested against measurement."], "structure": {"cell": {"a": 4.053, "b": 4.923, "c": 16.015}, "sites": [["Ac", "4e", 0, 0.25, 0.1421], ["Cd", "4e", 0, 0.25, 0.5404], ["Si", "4e", 0, 0.25, 0.7082]], "relaxed_in": "r²SCAN", "starting_structure": "a calculated one from the Alexandria database"}, "values": {"unscreened_plasma_energy_of_free_electrons_eV": 3.77, "least_unscreened_plasma_energy_over_polarisations_eV": 2.82, "polarisation_of_plasmon_and_onset": "along a", "lowest_plasmon_eV": 11.57, "interband_onset_eV": null, "reflectance_percent": {"450 nm": 44, "550 nm": 53, "633 nm": 51, "650 nm": 51}, "permittivity_at_633_nm": {"ε1": 3.3, "ε2": 20}, "dip_in_reflectance": {"wavelength_nm": 460, "reflectance_percent": 44}, "interband_ε2": {"0.5 eV": 32, "0.75 eV": 29, "1 eV": 22, "1.25 eV": 19, "1.5 eV": 19, "2 eV": 19, "3 eV": 15, "5 eV": 6.6}, "colour_CIELAB": {"L*": 77, "a*": -3, "b*": 7, "C*": 8}, "sunlight_absorbed_by_an_opaque_piece_percent": 47, "daylight_through_a_10_nm_film_percent": 25, "width_of_hyperbolic_range_eV": 0.0, "absorption_of_a_small_sphere_in_water_um2_per_um3": {"400 to 700 nm": 15, "700 to 1350 nm": 6.2}, "mean_interband_ε2_from_800_to_2500_nm": 23}, "ground_state": {"method": "r²SCAN", "program": "dft", "energy_above_hull_meV_per_atom": 0, "magnetic_order": "none"}, "notes_on_the_results": {"notes": ["The free electrons' plasma energy is 3.77 eV (4.8 along a, 3.4 along b and 2.8 along c). The plasmon is given for light polarised along a, where the crystal conducts best. That polarisation's ε₁ first rises through zero at 1.45 eV, but with an ε₂ of 18 that is too damped to count as a plasmon. The lowest zero that is sharp, or has little loss, is the plasmon at 11.57 eV.", "Up to 8 eV, the mean ε₂ of the transitions between bands has a local peak of 16 at 3.2 eV. For light polarised along a, the ε₂ of the transitions between bands is already over 1 at 0.3 eV, the lowest energy that is looked at, so no onset is given. A clear window, in which it stays under 1 just above the plasmon, is looked for only where the plasmon lies under 5 eV.", "At 633 nm, by axis, ε is −1.2 + 18i along a, 5.7 + 17i along b and 5.2 + 24i along c. Depending on the polarisation, it reflects 53% along a, 47% along b and 54% along c, a contrast of 7 points.", "The absorption of a small sphere of it in water has no strong, clear peak between 0.5 and 5 eV, but rises to 79 μm² per μm³ by 5 eV. The sphere's plasmon needs ε₁ near −3.5 and a small ε₂.", "From 0.51 eV to 1.44 eV, ε₁ is negative for one polarisation and positive for another, and that is the widest of several such stretches. But to count as hyperbolic it has to be larger in size than ε₂ in both, and no such range is 0.05 eV wide. Within that stretch it comes nearest at 1.13 eV, where ε is −8.3 + 19i along a, 1.7 + 23i along b and 8.6 + 21i along c."]}, "run_times": {"this_property": ["r²SCAN single point with independent-particle optics (6 atoms, 392 k-points, 69 empty bands, k·p interpolation between the k-points): 26 min on 4 vCPUs (Intel Xeon)."]}}